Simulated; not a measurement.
{"formula": "GaTiSbO6", "space_group": "P4_2nm", "property": "relaxed structure and formation energy", "method": {"name": "r²SCAN", "program": "dft", "known_error": "On oxides and halides in our tests, it missed measured formation enthalpies by 0.07 eV per atom and volumes by 1% on average. Its competing phases and elements may have used any of our builds. Put on one zero, their energies agreed within 0.13 meV per atom in nine of ten, but about one magnetic run in fifty ended in another state."}, "notes": ["A learned potential took the relaxation's first steps, and DFT finished it. No distortion of lower symmetry was looked for, except any that an order of spins or orbitals brings, so the crystal may be unstable against one.", "The values with spin–orbit coupling rest on a further run, with no atom moved. All the others leave it out.", "The hull is built from a list of measured and predicted phases of these elements, in the same method. Most of those were relaxed by a learned potential and then loosely by DFT, which in a few left the potential's cell as it was.", "In our tests the cohesive energies of 22 transition metals missed by 0.4 eV per atom on average, and a compound carries its elements' errors in proportion.", "A label such as O1 counts that element's sites, in the structure's order.", "Our list of phases has no other structure of this formula, so none was compared.", "The gap in r²SCAN is typically 20 to 30% too narrow, by our tests."], "structure": {"cell": {"a": 4.601, "c": 9.058}, "sites": [["Ga", "2a", 0, 0, 0], ["Ti", "2a", 0, 0, 0.3315], ["Sb", "2a", 0, 0, 0.6673], ["O", "4c", 0.1945, 0.1945, 0.1687], ["O", "4c", 0.1947, 0.1947, 0.4989], ["O", "4c", 0.197, 0.197, 0.8333]], "relaxed_in": "r²SCAN", "before_relaxation": {"source": "a calculated one from the Alexandria database", "space_group": "P4_2nm", "cell": {"a": 4.663, "c": 9.161}, "sites": [["Ga", "2a", 0, 0, 0], ["Ti", "2a", 0, 0, 0.3313], ["Sb", "2a", 0, 0, 0.6678], ["O", "4c", 0.1937, 0.1937, 0.1699], ["O", "4c", 0.1936, 0.1936, 0.4987], ["O", "4c", 0.197, 0.197, 0.8338]]}}, "values": {"formation_energy_eV_per_atom": -2.295, "energy_above_hull_meV_per_atom": 12, "cohesive_energy_eV_per_atom": 5.31, "band_gap_eV": 2.12, "gap_is_direct": true, "least_direct_gap_eV": 2.12, "density_g_per_cm3": 5.81, "volume_Å3_per_atom": 10.65, "magnetic_order": "none", "formation_energy_with_spin_orbit_eV_per_atom": -2.291, "band_gap_with_spin_orbit_eV": 2.12, "least_direct_gap_with_spin_orbit_eV": 2.12, "dimensions_of_bonding": 3, "is_polar": true, "nearest_neighbours_Å": {"Ti–O": 1.94, "Ga–O": 1.98, "Sb–O": 1.98}, "neighbours": {"Ga": "6 O (4 at 1.98 and 2 at 1.99 Å) [GaO₆ octahedron, angles 79 to 100°]", "Ti": "6 O (2 at 1.94, 2 at 1.97 and 2 at 1.98 Å) [TiO₆ octahedron, angles 80 to 99°]", "Sb": "6 O (4 at 1.98 and 2 at 1.99 Å) [SbO₆ octahedron, angles 79 to 100°]", "O1": "1 Ti at 1.94 Å, 1 Ga at 1.98 Å and 1 Sb at 1.99 Å", "O2": "1 Ti at 1.98 Å, 1 Sb at 1.98 Å and 1 Ga at 1.99 Å", "O3": "1 Ti at 1.97 Å, 1 Sb at 1.98 Å and 1 Ga at 1.98 Å"}, "shortest_distances_of_other_pairs_Å": {"Ga–Ti": 3.0, "Ga–Sb": 3.01, "Ti–Sb": 3.04}, "lowest_mixture_of_other_formulas": [{"formula": "GaSbO4", "space_group": "I4_1md", "share_of_atoms": 0.667, "formation_energy_eV_per_atom": -1.797, "structure_is_from": "OQMD"}, {"formula": "TiO2", "space_group": "I4_1/amd", "share_of_atoms": 0.333, "formation_energy_eV_per_atom": -3.326, "structure_is_from": "the Materials Project"}], "energy_above_that_mixture_meV_per_atom": 12}, "notes_on_the_results": {"notes": ["Through its 6 O, Ga shares edges with 1 Ti and 1 Sb, and corners with 4 Ti and 4 Sb. Through its 6 O, Ti shares edges with 1 Ga and 1 Sb, and corners with 4 Ga and 4 Sb. Through its 6 O, Sb shares edges with 1 Ga and 1 Ti, and corners with 4 Ga and 4 Ti.", "The formation energy is relative to α-Ga, ω-Ti (lower in r²SCAN than its usual form), rhombohedral Sb and O₂ molecules.", "The TiO₂ in the mixture lies 14 meV per atom below its usual form, which is in space group P4_2/mnm (COD 9001681).", "No moments survive from a start with parallel spins.", "The band gap is direct, at Γ."]}, "run_times": {"relaxation_and_ground_state": ["The learned potential PET-MAD, first guess at the structure, which DFT may not use (18 atoms): 11 s on 4 vCPUs (AMD EPYC).", "r²SCAN single point, 3 runs (18 atoms): from 10 s (36 k-points) to 20 s (192 k-points) on 4 vCPUs (AMD EPYC), summing to 49 s.", "r²SCAN relaxation (18 atoms, 75 k-points, 5 steps): 17 s on 4 vCPUs (AMD EPYC).", "r²SCAN single point with band energies, 2 runs (18 atoms, 75 k-points): 12 s (bands at 3 k-points) and 29 s (bands at 58 k-points) on 4 vCPUs (AMD EPYC).", "r²SCAN+SOC single point with band energies (18 atoms, 36 k-points, bands at 10 k-points): 14 s on 16 vCPUs (AMD EPYC).", "Together these used 12 vCPU-minutes."]}}